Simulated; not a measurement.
{"formula": "Ba5P4", "space_group": "Cmce", "property": "Raman spectrum", "method": {"name": "harmonic modes at Γ, from force constants by displacements in r²SCAN+rVV10, and Born charges and Raman tensors by perturbation theory in r²SCAN, with Placzek's formula for a powder's areas at 532 nm and 300 K, off resonance", "program": "The DFT code, with our own scripts for the modes, their symmetries and their areas", "known_error": "In our tests on 40 insulators, half of 110 measured Raman lines were met within 1.4%, and nine in ten within 7%; the line of largest area was the one that is measured strongest in 8 of 10 crystals (whose spectra we took from memory), and no efficiency was set against a measured one."}, "notes": ["Strongest means of largest area. Widths aren't calculated, and a narrow line may stand taller.", "Only a few kinds of bond are examined in naming a mode's motion, so it may also stretch others.", "Wavevectors q are in the reciprocal axes of the conventional cell.", "The remaining notes are on the crystal's structure and ground state.", "The gap in r²SCAN+rVV10 is typically 20 to 30% too narrow, by our tests."], "caution": "Some of these results are doubtful; see the notes after them.", "values": {"lines_allowed_by_symmetry": 24, "strongest_line_cm-1": 70, "strongest_line_percent_of_area": 44, "strongest_line_efficiency_1e-9_per_cm_per_sr": 3400, "total_efficiency_1e-9_per_cm_per_sr": 7700, "lines": [{"frequency_cm-1": 46, "symmetry": "B1g", "area_percent_of_strongest": null, "kinetic_energy_and_motion": "Ba 96%"}, {"frequency_cm-1": 57, "symmetry": "B2g", "area_percent_of_strongest": 4, "kinetic_energy_and_motion": "Ba 99%"}, {"frequency_cm-1": 70, "symmetry": "Ag", "area_percent_of_strongest": 100, "kinetic_energy_and_motion": "Ba 98%"}, {"frequency_cm-1": 72, "symmetry": "B1g", "area_percent_of_strongest": "<1", "kinetic_energy_and_motion": "Ba 98%"}, {"frequency_cm-1": 73, "symmetry": "B3g", "area_percent_of_strongest": 5, "kinetic_energy_and_motion": "Ba 97%"}, {"frequency_cm-1": 87, "symmetry": "Ag", "area_percent_of_strongest": 12, "kinetic_energy_and_motion": "Ba 100%"}, {"frequency_cm-1": 89, "symmetry": "B2g", "area_percent_of_strongest": "<1", "kinetic_energy_and_motion": "Ba 94%"}, {"frequency_cm-1": 91, "symmetry": "B1g", "area_percent_of_strongest": "<1", "kinetic_energy_and_motion": "Ba 94%"}, {"frequency_cm-1": 102, "symmetry": "B3g", "area_percent_of_strongest": "<1", "kinetic_energy_and_motion": "Ba 100%"}, {"frequency_cm-1": 104, "symmetry": "B2g", "area_percent_of_strongest": 2, "kinetic_energy_and_motion": "Ba 99%"}, {"frequency_cm-1": 117, "symmetry": "B3g", "area_percent_of_strongest": 3, "kinetic_energy_and_motion": "Ba 99%"}, {"frequency_cm-1": 118, "symmetry": "Ag", "area_percent_of_strongest": 30, "kinetic_energy_and_motion": "Ba 99%"}, {"frequency_cm-1": 155, "symmetry": "B3g", "area_percent_of_strongest": "<1", "kinetic_energy_and_motion": "P 98%; turns P₂ groups"}, {"frequency_cm-1": 168, "symmetry": "Ag", "area_percent_of_strongest": 6, "kinetic_energy_and_motion": "P 100%; turns P₂ groups"}, {"frequency_cm-1": 171, "symmetry": "B1g", "area_percent_of_strongest": 15, "kinetic_energy_and_motion": "P 96%"}, {"frequency_cm-1": 176, "symmetry": "B2g", "area_percent_of_strongest": 8, "kinetic_energy_and_motion": "P 99%; turns P₂ groups"}, {"frequency_cm-1": 180, "symmetry": "B1g", "area_percent_of_strongest": 5, "kinetic_energy_and_motion": "P 98%"}, {"frequency_cm-1": 195, "symmetry": "B2g", "area_percent_of_strongest": "<1", "kinetic_energy_and_motion": "P 94%"}, {"frequency_cm-1": 201, "symmetry": "B3g", "area_percent_of_strongest": 2, "kinetic_energy_and_motion": "P 98%"}, {"frequency_cm-1": 202, "symmetry": "Ag", "area_percent_of_strongest": 8, "kinetic_energy_and_motion": "P 97%"}, {"frequency_cm-1": 207, "symmetry": "B1g", "area_percent_of_strongest": "<1", "kinetic_energy_and_motion": "P 95%"}, {"frequency_cm-1": 235, "symmetry": "B2g", "area_percent_of_strongest": 6, "kinetic_energy_and_motion": "P 99%"}, {"frequency_cm-1": 365, "symmetry": "Ag", "area_percent_of_strongest": 3, "kinetic_energy_and_motion": "P 100%; stretches P–P"}, {"frequency_cm-1": 366, "symmetry": "B3g", "area_percent_of_strongest": 13, "kinetic_energy_and_motion": "P 100%; stretches P–P"}], "optical_modes_by_where_symmetry_allows_them": {"Raman": "6Ag + 6B1g + 6B2g + 6B3g", "infrared": "8B1u + 8B2u + 5B3u", "neither Raman nor infrared": "6Au"}, "mean_electronic_permittivity": 8.3}, "structure": {"cell": {"a": 16.526, "b": 8.346, "c": 8.429}, "sites": [["Ba", "4a", 0, 0, 0], ["Ba", "16g", 0.1471, 0.1686, 0.3359], ["P", "8d", 0.1975, 0, 0], ["P", "8f", 0, 0.0977, 0.5961]], "relaxed_in": "r²SCAN+rVV10", "starting_structure": "a calculated one from the Materials Project"}, "ground_state": {"method": "r²SCAN+rVV10", "program": "dft", "energy_above_hull_meV_per_atom": 0, "magnetic_order": "none"}, "notes_on_the_results": {"notes": ["Its lines under 50 cm⁻¹ aren't counted among the strongest, in the shares or in the efficiencies. They lie close to the laser's own line, and their areas go nearly as the inverse square of an unsure frequency. As calculated, and in percent of the strongest line above 50 cm⁻¹, the area is 7 at 46 cm⁻¹.", "In the vibration at 70 cm⁻¹, with the largest move of an atom taken as 0.1 Å, the first-order changes of length include −0.05 to +0.08 Å for Ba–P (3.20 to 3.72 Å long, and changing most at 3.72).", "For the three strongest lines above 50 cm⁻¹, the sites with at least 15% of the kinetic energy are: Ba2 (98%) in the Ag line at 70 cm⁻¹; Ba2 (99%) in the Ag line at 118 cm⁻¹; P1 (53%) and P2 (43%) in the B1g line at 171 cm⁻¹. An element's sites are numbered in the structure's order.", "With a least direct gap of only 1.31 eV in r²SCAN+rVV10, the Raman strengths are rough, and in our test a gap of 1.2 eV gave ZnO the wrong strongest line. They grow fast as a gap narrows, so any error in the gap shows in them, and a laser of 2.33 eV that is near the real gap, or above it, gives other strengths, by resonance.", "Its harmonic spectrum, by frozen waves, leaves it unsettled whether any mode is imaginary. The lowest came out at 6i cm⁻¹ at the zone-boundary point q = (1, 0, 0)."]}, "run_times": {"this_property": ["r²SCAN+rVV10 finite-difference Γ-point phonons with their ground state (18 atoms, 48 k-points): 2.5 min on 16 vCPUs (AMD EPYC).", "r²SCAN DFPT permittivity and Born charges with their ground state (18 atoms, 48 k-points, further k-points of its own for the field's response): 50 s on 16 vCPUs (AMD EPYC).", "r²SCAN DFPT Raman tensors and χ⁽²⁾ with their ground state (18 atoms, 3×3×3 k-mesh, 5×5×5 k-mesh for the density and further k-points of its own for the field's response): 5.0 min on 16 vCPUs (AMD EPYC).", "Together these used 2.2 vCPU-hours."]}}